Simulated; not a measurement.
{"formula": "Sn3Bi", "space_group": "Fm-3m", "property": "relaxed structure and formation energy", "method": {"name": "r²SCAN+rVV10", "program": "dft"}, "notes": ["A learned potential took the relaxation's first steps, and DFT finished it. No distortion of lower symmetry was looked for, except any that an order of spins or orbitals brings, so the crystal may be unstable against one.", "The values with spin–orbit coupling rest on a further run, with no atom moved. All the others leave it out.", "The hull is built from a list of measured and predicted phases of these elements, in the same method. Most of those were relaxed by a learned potential and then loosely by DFT, which in a few left the potential's cell as it was.", "Without spin–orbit coupling, which lowers free atoms of Tl, Pb, Bi and Po, the cohesive energy is too high.", "The states at the Fermi level are averaged over about 0.1 eV.", "A label such as Sn1 counts that element's sites, in the structure's order.", "The formation energy is relative to grey Sn and rhombohedral Bi.", "The relaxed crystal is itself among the listed phases, one from the Materials Project."], "structure": {"cell": {"a": 7.624}, "sites": [["Sn", "4a", 0, 0, 0], ["Sn", "8c", 0.25, 0.25, 0.25], ["Bi", "4b", 0.5, 0.5, 0.5]], "relaxed_in": "r²SCAN+rVV10", "before_relaxation": {"source": "a calculated one from the Alexandria database", "space_group": "Fm-3m", "cell": {"a": 7.696}, "sites": [["Sn", "4a", 0, 0, 0], ["Sn", "8c", 0.25, 0.25, 0.25], ["Bi", "4b", 0.5, 0.5, 0.5]]}}, "values": {"formation_energy_eV_per_atom": 0.197, "energy_above_hull_meV_per_atom": 197, "cohesive_energy_eV_per_atom": 3.04, "band_gap_eV": 0.0, "states_at_fermi_level_per_eV_per_atom": 0.53, "unenhanced_sommerfeld_coefficient_mJ_per_K2_per_mol_of_atoms": 1.24, "density_g_per_cm3": 8.47, "volume_Å3_per_atom": 27.69, "magnetic_order": "none", "formation_energy_with_spin_orbit_eV_per_atom": 0.202, "band_gap_with_spin_orbit_eV": 0.0, "states_at_fermi_level_with_spin_orbit_per_eV_per_atom": 0.53, "dimensions_of_bonding": 3, "is_polar": false, "nearest_neighbours_Å": {"Sn–Bi": 3.3, "Sn–Sn": 3.3}, "neighbours": {"Sn1": "8 Sn at 3.30 Å [cube]", "Sn2": "4 Sn at 3.30 Å and 4 Bi at 3.30 Å", "Bi": "8 Sn at 3.30 Å [cube]"}, "lowest_mixture_of_other_formulas": [{"formula": "Sn", "share_of_atoms": 0.75}, {"formula": "Bi", "share_of_atoms": 0.25}], "energy_above_that_mixture_meV_per_atom": 197}, "notes_on_the_results": {"notes": ["Another structure of this formula, one from the Materials Project in space group Pm-3m, lies 1 meV per atom above the crystal, which counts as a tie, and its volume is about 2% larger.", "No lower state came from starting with parallel or opposed spins."], "on_the_method": {"known_error": "On compounds with a large volume per atom in our tests, it missed measured formation enthalpies by 0.06 eV per atom and volumes by 1.7% on average. Its competing phases and elements may have used any of our builds. Put on one zero, their energies agreed within 0.13 meV per atom in nine of ten, but about one magnetic run in fifty ended in another state."}}, "run_times": {"relaxation_and_ground_state": ["The learned potential PET-MAD, first guess at the structure, which DFT may not use (4 atoms): 11 s on 4 vCPUs (AMD EPYC).", "r²SCAN+rVV10 single point, 7 runs: from 4 s (4 atoms, 432 k-points, light settings) to 7 s (8 atoms, 216 k-points, spin-polarised, light settings) on 4 vCPUs (Intel Xeon), summing to 40 s.", "r²SCAN+rVV10 single point (8 atoms, 256 k-points, spin-polarised, light settings): 4 s on 16 vCPUs (AMD EPYC).", "r²SCAN+rVV10 relaxation (4 atoms, 7×7×7 k-mesh, 4 steps): 9 s on 4 vCPUs (Intel Xeon).", "r²SCAN+rVV10 relaxation (4 atoms, 12×12×12 k-mesh, 5 steps): 6 s on 16 vCPUs (AMD EPYC).", "r²SCAN+rVV10 single point with band energies (4 atoms, 432 k-points, bands at 72 k-points): 10 s on 4 vCPUs (Intel Xeon).", "r²SCAN+rVV10 single point with density of states (4 atoms, 11×11×11 k-mesh): 9 s on 4 vCPUs (Intel Xeon).", "r²SCAN+rVV10+SOC single point with density of states (4 atoms, 11×11×11 k-mesh): 6 s on 16 vCPUs (AMD EPYC).", "Together these used 9.5 vCPU-minutes."]}}